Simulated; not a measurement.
{"formula": "Sc12Co5Zn", "space_group": "Immm", "property": "magnetic ground state among collinear orders", "method": {"name": "r²SCAN", "program": "dft", "known_error": "On metals of V to Ni other than oxides and halides in our tests, it told rightly whether a magnet has a net moment or is an antiferromagnet in 82 of 96, made strong magnets' net moments 14% too large on average, and gave moments to 13 of 22 that have no magnetic order. Its competing phases and elements may have used any of our builds. Put on one zero, their energies agreed within 0.13 meV per atom in nine of ten, but about one magnetic run in fifty ended in another state."}, "notes": ["The moments are spins alone, and a site's is that within a sphere whose radius is about 0.4 of its atom's shortest bond.", "A label such as Sc2 counts that element's sites, in the structure's order.", "r²SCAN puts the magnetic metals Cr, Fe and Co too low in energy beside many of their compounds, so one that has been made can seem unstable, most of all where that element is among its competing phases.", "Plain r²SCAN's moments in the antiferromagnetic metals that we tested were about right where the measured ones are large, but 1 to 2 μB too high where those are about 2 μB or less. Plain r²SCAN also gives moments, small or large, to many metals that have no magnetic order."], "caution": "Some of these results are doubtful; see the notes after them.", "structure": {"cell": {"a": 8.689, "b": 8.613, "c": 9.148}, "sites": [["Sc", "8l", 0, 0.3074, 0.3249], ["Sc", "8m", 0.1905, 0, 0.2334], ["Sc", "8n", 0.1795, 0.2748, 0], ["Co", "2a", 0, 0, 0], ["Co", "4e", 0.3432, 0, 0], ["Co", "4j", 0.5, 0, 0.3806], ["Zn", "2c", 0.5, 0.5, 0]], "relaxed_in": "r²SCAN", "starting_structure": "a calculated one from the Alexandria database"}, "values": {"magnetic_order": "antiferromagnetic", "kind_of_order_is_decided_in_this_method": true, "net_moment_μB_per_formula_unit": 0.0, "site_moments_μB": {"Sc2": [0.07, -0.07], "Sc3": [0.06, -0.06], "Co1": [1.19, -1.19], "Co2": [0.26, -0.26], "Co3": [0.54, -0.54]}, "list_of_orders": [{"order": "the ground state's order (spins opposed in all of the Co1–Co3 pairs at 4.44 Å and none at 5.57 Å)", "energy_meV_per_magnetic_atom": -7.5}, {"order": "spins opposed in all of the Co1–Co3 pairs at 4.44 Å and half at 5.57 Å", "energy_meV_per_magnetic_atom": -4.8}, {"order": "spins opposed in all of the Co1–Co3 pairs at 4.44 Å and all at 5.57 Å", "energy_meV_per_magnetic_atom": 0}, {"order": "spins opposed in half of the Co1–Co3 pairs at 4.44 Å and half at 5.57 Å", "energy_meV_per_magnetic_atom": 3.4}]}, "ground_state": {"method": "r²SCAN", "program": "dft", "energy_above_hull_meV_per_atom": 31}, "notes_on_the_results": {"notes": ["By their coarse meshes of k-points, the list's energies can be several meV off.", "Spins are parallel out to 2.18 Å, and opposed in all of the Co1–Co3 pairs at 4.44 Å and in none at 5.57 Å. That leaves out the Co atoms with smaller moments. The spins form alternating (010) layers, 4.3 Å apart.", "This is the lowest state found from 11 collinear starts. The list's distances and energies, per magnetic atom, are from rougher runs with fewer k-points, on the structure relaxed from parallel spins. With the full k-points, and relaxed only where that promised a gain, this state lies 7.7 meV per magnetic atom below the state that parallel spins led to. Relaxing this order promised next to no gain, so its structure is the one to which the parallel start relaxed. Some spins of a parallel start turned over by themselves, so there is no relaxed parallel state to compare with. The list leaves out further states, from +4.2 up. The atoms that count as magnetic here are 3/5 of the Co."]}}